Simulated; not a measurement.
{"formula": "Sr2RhTiO6", "space_group": "C2/m", "property": "Bader charges", "method": {"name": "r²SCAN, with Bader's analysis of the density", "program": "our DFT code", "known_error": "In our tests on over 100 crystals, our DFT code's and VASP's mean charges of an element differed by 0.01 e in the median, and by about 0.3 e at most, in perchlorates, where our DFT code's match a calculation with all the electrons."}, "notes": ["A Bader charge is not an oxidation state: in a salt it's usually smaller, and in an alloy it also counts how the atoms share the space.", "Our own script averages the atoms' charges, and gives any maximum of the density on a bond between two like atoms of a non-metal or metalloid to those atoms.", "Electrons between the atoms, as in an electride, count as an atom's unless the density has a maximum there.", "The remaining notes are on the crystal's structure and ground state.", "Without a U, r²SCAN can turn an insulating oxide or halide with moments into a metal.", "r²SCAN can give a metal moments that are too large, or that the real one lacks, and can choose the wrong order."], "caution": "The crystal's structure or ground state is in some doubt; see the notes after the results.", "structure": {"cell": {"a": 9.573, "b": 5.521, "c": 5.541, "beta": 125.37}, "sites": [["Sr", "4i", 0.2501, 0, 0.7507], ["Rh", "2a", 0, 0, 0], ["Ti", "2d", 0, 0.5, 0.5], ["O", "4i", 0.2523, 0, 0.2827], ["O", "8j", 0.0155, 0.252, 0.7633]], "relaxed_in": "r²SCAN", "starting_structure": "a calculated one, made by putting other elements into a structure from the Materials Project or the Crystallography Open Database and relaxing it with the learned potential PET-OMat"}, "values": {"mean_charges_e": {"Sr": 1.63, "Rh": 1.65, "Ti": 2.3, "O": -1.2}, "mean_basin_volumes_Å3": {"Sr": 15.4, "Rh": 10.3, "Ti": 6.7, "O": 11.9}}, "ground_state": {"method": "r²SCAN", "program": "our DFT code", "energy_above_hull_meV_per_atom": 0, "magnetic_order": "ferromagnetic"}, "notes_on_the_results": {"notes": ["The remaining notes are on the crystal's structure and ground state.", "The ground state leaves out spin–orbit coupling, which is strong on Rh, and can change or remove the moments, and with them the order and any gap."]}, "run_times": {"this_property": ["Our DFT code, r²SCAN single point with Bader charges (10 atoms, 1,024 k-points, spin-polarised): 56 s on 16 vCPUs (AMD EPYC)."]}}